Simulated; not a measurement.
{"formula": "URu2Si2", "space_group": "I4/mmm", "property": "a calculation that gave no result", "of": "relaxed structure and ground state", "method": {"name": "vdW-DF3-opt2", "program": "VASP 6.6.1", "in_general": "The crystal is relaxed with density functional theory in VASP, a plane-wave PAW code, using vdW-DF3-opt2, a nonlocal van der Waals functional, with spin. DFT starts from a learned potential's guess (PET-MAD or PET-OMat) where that lies near the starting structure, and from the starting structure too where the guess goes far. A few collinear magnetic orders are tried wherever a moment survives, and the relaxation keeps the starting symmetry unless such an order lowers it. All this is at 0 K, for perfectly ordered crystals, without zero-point energy, spin–orbit coupling or a Hubbard U. VASP gives the energies, forces and stresses, and our own optimiser moves the atoms and the cell, with the stress corrected for the finite cutoff."}, "notes": ["Its times may leave out other runs that it had begun."], "structure": {"relaxed_in": null, "starting_structure": "a measured one from the Crystallography Open Database", "before_relaxation": {"space_group": "I4/mmm", "cell": {"a": 4.13, "c": 9.6}, "sites": [["U", "2a", 0, 0, 0], ["Ru", "4d", 0, 0.5, 0.25], ["Si", "4e", 0, 0, 0.371]]}}, "notes_on_the_results": {"notes": ["The electrons settled in another state when the bands were calculated."]}, "run_times": {"this_calculation": ["VASP, vdW-DF3-opt2 single point, 9 runs: from 35 s (5 atoms, 288 k-points, light settings) to 10 min (10 atoms, 300 k-points, spin-polarised) on 16 vCPUs, summing to 35 min.", "The learned potential PET-OMat, finite-difference Hessian to precondition DFT's relaxation, 2 runs: 7 s (5 atoms) and 9 s (10 atoms) on 4 vCPUs (Intel Xeon).", "VASP, vdW-DF3-opt2 relaxation, 2 runs (spin-polarised, 3 steps): 2.7 min (5 atoms, 245 k-points) and 6.4 min (10 atoms, 128 k-points) on 16 vCPUs (AMD EPYC).", "VASP, vdW-DF3-opt2 single point with band energies, 3 runs (10 atoms, 300 k-points, bands at 136 k-points, spin-polarised): 12 to 13 min each on 16 vCPUs (AMD EPYC), summing to 38 min.", "Together these used 22 vCPU-hours."]}}